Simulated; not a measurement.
{"material": "amorphous SiO₂/largely crystalline HfO₂ with an oxide layer of 75% Po and 25% Dy", "family": "dipole layers between amorphous silica and largely crystalline hafnia", "design": {"dopant": "Dy", "codopant": "Po", "share": 75}, "added_cations_1e14_per_cm2": {"Dy": 1.81, "Po": 5.44}, "method": "Learned potentials made this structure. NEP89 quenched the two films, and PET-MAD relaxed them, and then, with every mass set to 25 u, melted the middle of the stack at 5000 K, held it at 3200 K for 4.5 ps, cooled it to 1400 K in 9 ps and then to 100 K, and relaxed it. r²SCAN in our DFT code at 500 eV (PAW, Γ point, dipole correction) then relaxed it for up to 12 steps, towards 0.12 eV/Å. Atoms tagged 0 stayed where the potentials put them, and those tagged 2 moved as one body. The undoped stacks' and crystalline oxides' values were calculated beforehand in our DFT code, with the same PAW files. A threshold shift is the vacuum step of a blank, which is the same stack with a layer of HfO₂, less this stack's. The learned potential is poor for open 4f shells, so it melted Y in place of Dy, and only the DFT relaxation tells the two apart. There Dy is trivalent, with its 4f electrons held in the core, so their levels are left out of the gap.", "check_against_measurements": "This method missed its check: for six elements, differences between mean shifts were 0.32 V off, where 0.25 was allowed and predicting no change gives 0.44. That supports a large change's direction, and not its size. The other quantities are unchecked. Measured with Dy alone, in other stacks: about −0.25 V from a 1 nm cap, of which an unknown share reached the interface (Van Elshocht et al., Journal of Vacuum Science and Technology B 27, 209, 2009). No measured shift was compared for Po.", "limits": "There is no silicon channel, gate metal or fixed charge, and the layer was put at the interface by hand. The potentials have no explicit long-range electrostatics. PET-MAD's energies favour large dipoles more than r²SCAN's do, so it probably exaggerates differences between layers. The slab's free faces can set its gap. The melt's height is fixed by an assumed volume for each oxide, which the added thickness mostly repeats.", "note": "This is one small glass. Its step scatters from glass to glass by 0.6 to 1.2 V, depending on the layer, so only the mean of many is a prediction. A state's shares are as our DFT code divides it among the atoms, and another division would give other shares.", "caution": "Some of these results are doubtful; see the notes after them.", "zero_of_the_shifts": "The blank only adds HfO₂ to HfO₂, which should shift nothing, yet its vacuum step lies 0.26 ± 0.05 V from that of the stack with no layer, for an unknown cause. So the zero of these shifts is unsure by about that much, and those from the blank were mostly more negative than the measured ones.", "threshold_shift_of_all_cells_V": {"mean": -0.756, "standard_error": 0.068, "cells": 127, "mean_from_the_stack_with_no_layer": -0.495}, "r2SCAN": {"vacuum_step_hafnia_less_silica_eV": 1.09, "slab_gap_eV": 2.303, "highest_filled_state_shares": {"Si": 0.0, "O": 0.95, "Hf": 0.05, "Po": 0.0, "Dy": 0.0}, "lowest_empty_state_shares": {"Si": 0.03, "O": 0.49, "Hf": 0.0, "Po": 0.47, "Dy": 0.01}, "threshold_shift_V": -1.487, "largest_force_left_eV_per_angstrom": 0.178, "dopants": {"Dy": {"effective_coordination_number": 5.39, "oxygen_bond_angstrom": 2.265, "share_of_its_oxygens_on_Si": 0.58, "share_of_its_oxygens_on_Hf": 0.33}, "Po": {"effective_coordination_number": 3.76, "oxygen_bond_angstrom": 2.098, "share_of_its_oxygens_on_Si": 0.48, "share_of_its_oxygens_on_Hf": 0.52}}, "Si_O_Si_bridges": 38, "oxygens_on_one_Si": 20, "O_O_bonds": 0}, "structure_from_the_learned_potentials": {"cell_angstrom": [10.5, 10.5, 31.0], "elements": "Si O O Si Si Si Si O O Si Si O Si O O O O O O Si O O Si O O O O Si O Si O Si O O O O O O Si O O O Si O Si O Si Si O Si O Si Si O O Si O O O O O O O Si O Si O O O O O O O O O O Hf O O O O O O Hf Hf O Hf Hf Hf Hf O Hf O O Hf Hf Hf O O O O O O Hf Hf O O O O O O O Hf O O Hf O O O O O Hf O Hf O O O O O O O Hf O Hf O Hf Hf O O O Hf O Hf Hf Po O O O Dy O Po Po O O O O O Po Po O Dy O O O O O Po", "tags": "11100111110010101000110110011010100010101011100001110010100110110111010111121121121111111211121121112122112111212211122121112212122112112111221111111111111111111111111", "positions_angstrom": [[8.726, 4.359, 12.002], [4.877, 4.798, 10.969], [3.624, 6.351, 12.737], [3.596, 3.694, 6.876], [5.059, 10.08, 8.696], [6.322, 2.062, 16.594], [0.977, 5.545, 15.507], [4.182, 3.78, 13.39], [9.23, 8.847, 15.424], [2.416, 6.868, 11.798], [6.963, 6.134, 8.463], [6.933, 4.547, 8.754], [0.338, 0.206, 11.535], [4.485, 0.013, 5.485], [5.913, 5.596, 13.53], [4.47, 0.942, 8.0], [4.834, 5.857, 17.75], [0.477, 1.61, 8.143], [4.698, 9.013, 7.548], [1.615, 8.083, 7.335], [0.875, 7.227, 15.266], [10.262, 5.908, 9.587], [4.222, 6.594, 6.829], [1.997, 5.536, 11.023], [10.336, 4.329, 11.615], [10.227, 4.294, 7.485], [6.672, 10.283, 8.862], [3.255, 9.51, 11.206], [5.633, 1.507, 13.064], [5.058, 1.201, 6.482], [0.126, 1.685, 12.239], [3.952, 9.093, 6.084], [10.141, 0.062, 10.058], [4.401, 7.62, 5.548], [2.312, 8.982, 6.125], [0.42, 6.954, 7.262], [1.237, 7.61, 12.58], [8.428, 6.353, 7.761], [4.29, 3.459, 10.069], [5.656, 6.439, 7.571], [1.923, 10.399, 11.312], [4.059, 3.789, 8.423], [4.528, 2.214, 13.98], [3.164, 2.839, 11.005], [7.107, 3.203, 9.616], [4.502, 2.638, 6.032], [7.608, 0.792, 7.963], [0.862, 3.185, 7.96], [8.03, 2.126, 8.835], [7.544, 7.248, 11.326], [4.948, 9.198, 15.219], [0.714, 4.872, 10.36], [9.959, 5.845, 8.001], [2.048, 3.235, 6.86], [8.846, 8.204, 11.476], [10.395, 0.1, 8.397], [7.003, 7.006, 9.816], [1.39, 3.783, 9.387], [3.802, 5.15, 6.227], [4.354, 9.975, 10.111], [4.129, 9.604, 12.585], [8.996, 0.065, 7.534], [7.767, 2.388, 15.868], [4.71, 5.131, 12.549], [0.916, 9.347, 8.136], [5.697, 10.184, 18.329], [5.675, 2.558, 9.978], [6.317, 7.938, 12.127], [6.688, 1.162, 6.647], [8.599, 3.684, 13.457], [2.917, 7.122, 7.743], [8.119, 5.842, 11.978], [1.068, 0.581, 21.169], [2.688, 8.574, 16.842], [10.342, 2.334, 15.202], [6.838, 0.209, 25.515], [9.466, 3.409, 16.87], [4.036, 5.071, 20.707], [8.768, 5.986, 23.874], [1.536, 3.484, 20.875], [9.43, 9.875, 18.118], [10.032, 3.945, 23.133], [9.547, 2.408, 20.696], [10.129, 0.867, 19.361], [10.459, 6.894, 19.713], [9.283, 7.61, 21.663], [5.074, 6.821, 20.958], [8.429, 3.807, 19.767], [0.333, 2.294, 22.205], [5.366, 5.786, 24.384], [9.62, 5.292, 20.788], [5.765, 2.129, 22.488], [3.688, 10.341, 21.467], [3.678, 9.377, 24.342], [7.816, 9.065, 19.858], [10.396, 5.858, 22.637], [7.704, 7.564, 23.168], [4.262, 2.552, 21.188], [8.548, 7.329, 18.914], [0.744, 7.558, 18.007], [6.75, 4.787, 25.358], [3.696, 6.64, 15.538], [0.47, 7.486, 23.638], [5.598, 9.828, 24.324], [0.22, 9.013, 16.777], [3.707, 7.64, 22.076], [7.512, 2.652, 23.425], [6.186, 6.146, 22.594], [5.162, 2.416, 15.482], [6.592, 0.128, 19.573], [2.09, 2.449, 23.259], [3.806, 7.826, 19.448], [2.842, 0.52, 23.087], [6.164, 7.856, 24.494], [4.112, 10.393, 18.521], [1.607, 4.024, 18.954], [10.175, 4.424, 18.552], [6.483, 0.241, 22.707], [4.724, 4.072, 23.361], [6.678, 8.178, 21.212], [3.611, 6.517, 24.886], [3.057, 4.036, 22.247], [1.038, 8.358, 20.719], [6.968, 6.318, 18.089], [8.646, 9.243, 23.786], [9.99, 0.777, 23.23], [9.19, 10.146, 20.739], [9.003, 2.373, 25.464], [6.372, 8.651, 18.067], [1.939, 5.612, 22.852], [4.558, 1.263, 23.911], [2.707, 9.445, 20.087], [0.81, 2.296, 17.788], [8.28, 0.901, 24.345], [8.784, 2.184, 18.44], [10.336, 9.342, 22.407], [8.404, 4.028, 24.559], [9.98, 5.05, 15.861], [1.816, 5.937, 19.461], [7.875, 4.627, 17.75], [2.561, 7.644, 23.642], [1.557, 9.576, 23.39], [5.066, 3.625, 19.616], [2.907, 6.798, 17.833], [9.853, 7.948, 13.414], [6.737, 6.712, 16.009], [6.251, 0.429, 16.922], [2.941, 7.989, 10.762], [1.895, 3.1, 12.889], [6.422, 5.462, 19.798], [2.488, 1.136, 17.183], [3.148, 8.542, 14.84], [7.331, 9.947, 13.848], [1.537, 10.48, 18.64], [3.035, 1.658, 14.097], [1.264, 0.0, 15.918], [6.743, 3.027, 20.698], [5.27, 5.343, 15.557], [6.186, 10.088, 12.227], [3.328, 3.077, 18.556], [6.988, 8.969, 15.782], [10.288, 9.876, 12.872], [1.908, 5.222, 16.881], [1.529, 4.776, 14.206], [5.939, 2.824, 17.929], [7.947, 3.438, 10.963], [8.979, 1.721, 13.945]]}, "structure_after_r2SCAN": {"cell_angstrom": [10.5, 10.5, 31.0], "elements": "Si O O Si Si Si Si O O Si Si O Si O O O O O O Si O O Si O O O O Si O Si O Si O O O O O O Si O O O Si O Si O Si Si O Si O Si Si O O Si O O O O O O O Si O Si O O O O O O O O O O Hf O O O O O O Hf Hf O Hf Hf Hf Hf O Hf O O Hf Hf Hf O O O O O O Hf Hf O O O O O O O Hf O O Hf O O O O O Hf O Hf O O O O O O O Hf O Hf O Hf Hf O O O Hf O Hf Hf Po O O O Dy O Po Po O O O O O Po Po O Dy O O O O O Po", "tags": "11100111110010101000110110011010100010101011100001110010100110110111010111121121121111111211121121112122112111212211122121112212122112112111221111111111111111111111111", "positions_angstrom": [[8.8, 4.346, 12.002], [4.922, 4.752, 10.905], [3.79, 6.296, 12.667], [3.596, 3.694, 6.876], [5.059, 10.08, 8.696], [6.739, 1.866, 16.469], [1.37, 5.42, 15.429], [4.386, 3.691, 13.36], [9.641, 8.73, 15.2], [2.59, 6.86, 11.753], [6.963, 6.134, 8.463], [6.933, 4.547, 8.754], [0.457, 0.203, 11.434], [4.485, 0.013, 5.485], [6.138, 5.467, 13.35], [4.47, 0.942, 8.0], [5.344, 5.661, 17.59], [0.477, 1.61, 8.143], [4.698, 9.013, 7.548], [1.615, 8.083, 7.335], [1.262, 7.088, 15.249], [10.264, 5.889, 9.589], [4.222, 6.594, 6.829], [2.022, 5.613, 10.955], [10.406, 4.316, 11.63], [10.227, 4.294, 7.485], [6.672, 10.283, 8.862], [3.354, 9.485, 11.194], [5.802, 1.436, 12.984], [5.058, 1.201, 6.482], [0.261, 1.689, 12.078], [3.952, 9.093, 6.084], [10.149, 0.033, 10.03], [4.401, 7.62, 5.548], [2.312, 8.982, 6.125], [0.42, 6.954, 7.262], [1.537, 7.722, 12.607], [8.428, 6.353, 7.761], [4.312, 3.423, 10.05], [5.656, 6.439, 7.571], [2.025, 10.382, 11.169], [4.059, 3.789, 8.423], [4.784, 2.172, 13.972], [3.198, 2.808, 11.006], [7.118, 3.208, 9.619], [4.502, 2.638, 6.032], [7.608, 0.792, 7.963], [0.862, 3.185, 7.96], [8.03, 2.126, 8.835], [7.613, 7.225, 11.337], [5.381, 9.034, 14.958], [0.749, 4.876, 10.369], [9.959, 5.845, 8.001], [2.048, 3.235, 6.86], [8.847, 8.264, 11.48], [10.395, 0.1, 8.397], [7.026, 6.98, 9.839], [1.39, 3.783, 9.387], [3.802, 5.15, 6.227], [4.457, 10.006, 10.144], [4.178, 9.587, 12.592], [8.996, 0.065, 7.534], [8.177, 2.125, 15.713], [4.841, 5.049, 12.498], [0.916, 9.347, 8.136], [6.079, 9.984, 18.223], [5.699, 2.525, 9.955], [6.382, 7.85, 12.188], [6.688, 1.162, 6.647], [8.666, 3.618, 13.431], [2.917, 7.122, 7.743], [8.302, 5.87, 11.973], [1.63, 0.255, 20.853], [3.244, 8.307, 16.789], [10.715, 2.199, 14.859], [7.362, -0.216, 25.335], [9.947, 3.177, 16.69], [4.528, 4.684, 20.528], [9.292, 5.56, 23.695], [2.028, 3.116, 20.697], [9.778, 9.643, 17.821], [10.556, 3.52, 22.954], [10.02, 2.035, 20.514], [10.55, 0.541, 19.125], [10.91, 6.601, 19.598], [9.828, 7.174, 21.511], [5.614, 6.426, 20.81], [8.903, 3.461, 19.618], [0.843, 1.879, 22.012], [5.89, 5.36, 24.205], [10.093, 4.912, 20.604], [6.291, 1.711, 22.324], [4.181, 9.876, 21.288], [4.202, 8.952, 24.163], [8.198, 8.824, 19.698], [10.922, 5.428, 22.471], [8.228, 7.138, 22.989], [4.745, 2.117, 21.025], [8.99, 7.096, 18.773], [1.188, 7.359, 17.925], [7.274, 4.362, 25.179], [4.198, 6.403, 15.389], [0.994, 7.061, 23.459], [6.122, 9.403, 24.145], [0.715, 8.76, 16.636], [4.323, 7.142, 21.998], [8.036, 2.227, 23.246], [6.742, 5.712, 22.39], [5.555, 2.323, 15.415], [6.979, -0.083, 19.469], [2.614, 2.023, 23.08], [4.23, 7.56, 19.349], [3.366, 0.095, 22.908], [6.688, 7.431, 24.315], [4.494, 10.216, 18.386], [2.083, 3.711, 18.812], [10.663, 4.085, 18.384], [7.007, -0.184, 22.528], [5.248, 3.647, 23.182], [7.193, 7.812, 21.04], [4.135, 6.092, 24.707], [3.568, 3.616, 22.106], [1.544, 8.028, 20.578], [7.49, 6.02, 17.946], [9.17, 8.818, 23.606], [10.514, 0.352, 23.05], [9.718, 9.741, 20.504], [9.527, 1.947, 25.284], [6.763, 8.477, 17.924], [2.463, 5.186, 22.673], [5.082, 0.838, 23.732], [3.09, 9.232, 19.864], [1.294, 2.048, 17.478], [8.804, 0.476, 24.166], [9.251, 1.897, 18.224], [10.85, 8.897, 22.284], [8.928, 3.603, 24.38], [10.387, 4.877, 15.762], [2.271, 5.622, 19.315], [8.384, 4.376, 17.515], [3.085, 7.219, 23.463], [2.081, 9.15, 23.211], [5.531, 3.23, 19.512], [3.411, 6.531, 17.759], [10.077, 7.934, 13.274], [7.25, 6.582, 15.854], [6.592, 0.249, 16.799], [3.122, 7.965, 10.697], [2.033, 2.924, 12.975], [6.956, 5.088, 19.605], [2.934, 0.893, 16.931], [3.549, 8.319, 14.782], [7.636, 9.942, 13.78], [1.868, 10.165, 18.277], [3.305, 1.623, 14.246], [1.88, -0.412, 15.592], [7.236, 2.685, 20.565], [5.793, 5.216, 15.437], [6.296, 9.971, 12.3], [3.789, 2.726, 18.347], [7.406, 8.84, 15.705], [10.435, 9.868, 12.755], [2.357, 5.016, 16.721], [1.834, 4.734, 14.044], [6.471, 2.647, 17.806], [7.973, 3.476, 10.95], [9.172, 1.655, 13.77]]}, "notes_on_the_results": {"known_limit": "Where our DFT code holds a lanthanide's 4f shell in the core, it uses pslibrary's PAW files with an added f projector. That projector was set by agreement with VASP, so a repeat in VASP isn't wholly independent. "}, "run_times": ["melt and quench of 2 cells with the learned potential PET-MAD, 64 runs (167 atoms): 2,096 to 4,806 s each on 4 vCPUs (AMD EPYC, Intel Xeon).", "r²SCAN relaxation in our DFT code, 128 runs (167 atoms): 538 to 2,374 s each on 16 vCPUs (AMD EPYC, Intel Xeon).", "HSE06 single point in our DFT code, 4 runs (167 atoms): 766 to 1,958 s each on 16 vCPUs (AMD EPYC, Intel Xeon)."]}